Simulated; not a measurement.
{"property": "adsorption energy", "adsorbate": "APTES", "adsorbate_name": "(3-aminopropyl)triethoxysilane", "adsorbate_formula": "C9H23NO3Si", "surface": "bare Ru(0001)", "series": ["Adsorption of APTES on the close-packed faces of bare metals, changing the metal", "Adsorption of APTES on the metals, nitrides and oxides that meet in selective deposition, changing the surface", "Adsorption of APTES on Ru(0001), changing how the surface is ended"], "definition": "The energy of the slab with one adsorbate, less those of the relaxed clean slab and the free adsorbate, so that a negative one means binding. It has no zero-point, thermal or spin–orbit term.", "method": "Plane-wave PAW DFT, with a dipole correction and Gaussian smearing of 0.2 eV, extrapolated to none. r²SCAN+rVV10 relaxed the slabs at a cutoff of 570 eV with a shifted 2×2 mesh, and their energies are single points with a shifted 3×3 mesh. rev-vdW-DF2 and vdW-DF2 each relaxed the lowest structure and its references again, with no search of its own (so a looser form may be lower in it) and with the slab scaled to its own lattice, at 510 eV (570 for vdW-DF2). The free adsorbate is in a box, at Γ with 0.01 eV of smearing, relaxed from a conformer that the learned potential OrbMol chose. The DFT code's cutoffs are the middle of a smooth edge, and its single points have its search for lower electronic states. The slab's runs have no spin.", "slab": "The slab was cut from the bulk crystal, with 4 atomic layers. The lowest 2 are held at the bulk's places. Its pattern was then repeated in a wider cell. Its cell has 100 Ru, and one adsorbate on one side, which is 0.63 per nm².", "search": "The learned potential PET-MAD with D3 and another learned potential proposed poses from 240 starts and 48 further moves. DFT took a few steps in 10 trials, and went on to relax 3. The search was for the whole molecule, and didn't look for its reactions, whose products may lie much lower. Starts were put in contact, so a barrier may lie between the gas and a structure here.", "known_errors": "Against 16 measured energies of NH₃ and small organic molecules on Cu, Ag, Au and Pt, r²SCAN+rVV10 failed our check. It missed them by 0.22 eV on average (31% of their mean), always binding too strongly, and changes between like cases by 0.22 eV (42%). The other methods' errors in the energies were 11% in rev-vdW-DF2, 34% in vdW-DF2 and 55% in RPBE (4 cases). None of those adsorbates had Si. Against the RPA on its own structures, on Cu, Ru, Mo and TiN, r²SCAN+rVV10 bound molecules more strongly by 0.42 eV on average (44%, in 38 cases), and atoms and radicals by 0.45 eV (12%, in 17). rev-vdW-DF2 did so by 21% and 13%. In 70 random cases, two searches that were at least as thorough as this one differed by over 0.05 eV in five (by up to 1.2 eV, or about 50%), and in a sixth only one of them found a minimum with the molecule whole. So a lower structure is missed in a few per cent or more. In 25 cases, 1.3 to 2 times the area moved the energy by 0.02 eV on average (1%), and 0.19 at most. On ten metallic faces two more held layers moved CO's and O's energies by 0.06 eV on average (2%), and by 0.13 at most.", "adsorption_energy_eV": {"r²SCAN+rVV10": -2.82, "rev-vdW-DF2": -2.32, "vdW-DF2": -1.63}, "agreement": "The 3 functionals agree on the sign. They span 1.19 eV, or 42% of r²SCAN+rVV10's value.", "log10_of_the_desorption_rate_per_s": {"about": "Only an estimate, which takes the binding energy for the barrier. Its prefactor of 1e16 per second is assumed, and could be off by two or three powers of ten. Each 0.1 eV of error in the energy is about another, and r²SCAN+rVV10 mostly binds too strongly, so the true rate is probably higher, and may lie outside the range. A reaction may come first.", "150 °C": {"r²SCAN+rVV10": -18, "range_over_the_functionals": [-18, -3]}, "300 °C": {"r²SCAN+rVV10": -9, "range_over_the_functionals": [-9, 2]}}, "in_r²SCAN+rVV10": {"geometry": {"about": "A bond here is a distance within 0.4 Å of the sum of two covalent radii, or 0.3 Å with H.", "binding": "Its N is bonded to 1 Ru of the surface; 1 of its H is bonded to 1 Ru of the surface; 2 of its O are each bonded to 1 Ru of the surface.", "bonds_to_the_surface": {"adsorbate N (which had bonds to 1 C and 2 H) to surface Ru": {"ang": [2.24], "bond_index_ICOBI": [0.32]}, "adsorbate H (which had bonds to 1 C) to surface Ru": {"ang": [1.96], "bond_index_ICOBI": [0.07]}, "adsorbate O (which had bonds to 1 C and 1 Si) to surface Ru": {"ang": [2.31, 2.32], "bond_index_ICOBI": [0.16, 0.16]}}, "height_of_its_lowest_N_over_the_outermost_Ru_ang": 2.28, "its_most_changed_bonds_free_and_adsorbed_ang": {"C–H": [[1.096, 1.137], [1.09, 1.098], [1.093, 1.1], [1.091, 1.097]], "C–O": [[1.427, 1.455], [1.428, 1.452], [1.424, 1.428]], "Si–O": [[1.633, 1.653], [1.631, 1.647], [1.641, 1.63]]}, "largest_move_in_the_slab_but_for_H_ang": {"Ru": 0.07}, "shortest_distance_to_its_periodic_images_ang": 4.57}, "parts_of_the_energy_eV": {"straining_the_slab": 0.17, "straining_the_adsorbate": 0.4, "between_its_periodic_images_without_the_slab": 0.0, "joining_the_two_in_those_shapes": -3.39}, "rVV10's_term_within_the_whole_eV": -1.22, "bader_charges_e": {"net_on_the_adsorbate's_atoms": 0.04, "at_its_closest_bonds_before_and_after": {"adsorbate N (which had bonds to 1 C and 2 H)": [-1.04, -1.06], "adsorbate H (which had bonds to 1 C)": [-0.02, -0.01], "adsorbate O (which had bonds to 1 C and 1 Si)": [-1.41, -1.4], "surface Ru": [-0.06, 0.11]}}, "dipole_of_the_free_adsorbate_debye": 0.58, "work_function_clean_and_covered_eV": [5.15, 3.19], "d_band_centre_of_the_clean_site_from_the_fermi_level_eV": {"Ru": -1.58}, "other_relaxed_structures": [{"binding": "Its N is bonded to 1 Ru of the surface; 2 of its O are each bonded to 1 Ru of the surface.", "closest_bonds": ["adsorbate N (which had bonds to 1 C and 2 H) to surface Ru, 2.20 Å", "adsorbate O (which had bonds to 1 C and 1 Si) to surface Ru, 2.31 Å"], "energy_from_the_same_zero_eV": -2.74}, {"binding": "Its N is bonded to 1 Ru of the surface.", "closest_bonds": ["adsorbate N (which had bonds to 1 C and 2 H) to surface Ru, 2.22 Å"], "energy_from_the_same_zero_eV": -2.64}], "structure": {"about": "In Å, from the slab's nearest atom, with z along the outward normal.", "cell_ang": [[13.485, 0.0, 0.0], [-6.743, 11.678, 0.0], [0.0, 0.0, 30.0]], "adsorbate": ["N 1.56 -2.57 2.27", "C 0.49 -2.36 3.27", "C 0.43 -0.92 3.74", "C -0.03 0.06 2.65", "Si -0.01 1.87 3.01", "O 1.33 2.55 2.35", "C 2.25 3.43 3.06", "C 3.45 2.66 3.53", "O -1.37 2.54 2.35", "C -2.22 3.51 3.02", "C -3.52 2.88 3.42", "O 0.07 2.23 4.60", "C -0.82 1.77 5.61", "C -0.04 1.33 6.82", "H 2.40 -2.07 2.54", "H 1.81 -3.56 2.27", "H -0.46 -2.66 2.82", "H 0.67 -3.01 4.14", "H -0.27 -0.88 4.59", "H 1.41 -0.62 4.13", "H -1.03 -0.24 2.30", "H 0.73 -0.08 1.82", "H 2.53 4.22 2.35", "H 1.71 3.90 3.89", "H 3.95 2.18 2.69", "H 3.17 1.89 4.26", "H 4.17 3.34 4.00", "H -2.37 4.34 2.32", "H -1.67 3.91 3.88", "H -3.39 2.06 4.12", "H -4.05 2.49 2.53", "H -4.17 3.64 3.87", "H -1.50 2.60 5.87", "H -1.45 0.95 5.23", "H 0.62 0.49 6.57", "H -0.71 1.01 7.61", "H 0.58 2.15 7.19"], "nearest_atoms_of_the_slab": ["Ru 0.00 0.00 0.00", "Ru 1.36 -2.34 0.05", "Ru -1.37 2.38 0.04", "Ru 1.39 2.39 0.04", "Ru -2.70 4.72 -0.03", "Ru 2.72 4.72 -0.02", "Ru -4.07 2.35 -0.02", "Ru 2.72 -4.68 -0.03", "Ru 4.08 2.35 -0.02", "Ru 2.76 0.02 -0.03", "Ru -2.73 0.00 -0.03", "Ru -1.38 -2.34 -0.02", "Ru 4.08 -2.31 -0.03", "Ru -0.01 -4.68 -0.02", "Ru 0.01 4.74 -0.03", "Ru -5.39 4.70 -0.02", "Ru -1.34 7.03 -0.01", "Ru -6.73 2.35 -0.01", "Ru 5.40 0.02 -0.01", "Ru 5.41 4.70 -0.01", "Ru -5.39 0.02 -0.01", "Ru 1.35 7.03 -0.01"]}}, "as_the_other_functionals_relaxed_it": {"rev-vdW-DF2": {"lattice_longer_by_percent": 0.5, "bond_from_its_N_to_Ru_ang": 2.25}, "vdW-DF2": {"lattice_longer_by_percent": 3.6, "binding": "Its N is bonded to 1 Ru of the surface.", "bond_from_its_N_to_Ru_ang": 2.33}}, "orbital_levels_from_the_vacuum_eV": {"about": "An empty level within 1.2 eV of the vacuum is left out.", "r²SCAN+rVV10": {"free_adsorbate": {"highest_filled": -5.63}}}, "runs_below": "They are those on the slab with its adsorbate, and any that ran out of memory. The references' had like inputs, and are left out with their warnings. The first steps were stopped after six on purpose, which the DFT code can call a failure.", "run_times": ["relaxations with a learned potential, and not DFT (137 atoms): 48 s on one shared H100.", "search for poses with the learned potential PET-MAD-S 1.6.0 and D3 (137 atoms): 1,796 s on 16 vCPUs (AMD EPYC).", "run in the DFT code that needed more memory, 8 runs: 77 to 286 s each on 8 vCPUs (AMD EPYC).", "r²SCAN+rVV10 first steps from several poses in the DFT code, 3 runs (137 atoms): 955 to 1,717 s each on 16 vCPUs (AMD EPYC).", "r²SCAN+rVV10 relaxation, 3 runs (137 atoms): 270 to 762 s each on 16 vCPUs (AMD EPYC).", "r²SCAN+rVV10 single point, 3 runs (137 atoms): 577 to 1,352 s each on 16 vCPUs (AMD EPYC).", "rev-vdW-DF2 relaxation (137 atoms): 624 s on 8 vCPUs (AMD EPYC).", "rev-vdW-DF2 single point (137 atoms): 195 s on 16 vCPUs (AMD EPYC).", "vdW-DF2 relaxation (137 atoms): 1,136 s on 16 vCPUs (AMD EPYC).", "vdW-DF2 single point (137 atoms): 119 s on 32 vCPUs (AMD EPYC)."]}